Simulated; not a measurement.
{"material": "amorphous SiO₂/largely crystalline HfO₂ with an oxide layer of U, at 10.9×10¹⁴ cations/cm²", "family": "thinner and thicker dipole layers between amorphous silica and largely crystalline hafnia", "design": {"dopant": "U", "codopant": null, "share": 50, "cations": 12}, "added_cations_1e14_per_cm2": {"U": 10.88}, "method": "Learned potentials made this structure. NEP89 quenched the two films, and PET-MAD relaxed them, and then, with every mass set to 25 u, melted the middle of the stack at 5000 K, held it at 3200 K for 4.5 ps, cooled it to 1400 K in 9 ps and then to 100 K, and relaxed it. r²SCAN at 500 eV (PAW, Γ point, dipole correction) then relaxed it for up to 12 steps, towards 0.12 eV/Å. Atoms tagged 0 stayed where the potentials put them, and those tagged 2 moved as one body. The undoped stacks' and crystalline oxides' values were calculated beforehand in the DFT code, with the same PAW files. A threshold shift is the vacuum step of a blank, which is the same stack with a layer of HfO₂, less this stack's. The blank's layer has as many cations as this one. What HSE06 adds to the blank is taken from a blank with eight. No cell was tested for whether bonds still join the silica to the hafnia.", "check_against_measurements": "At this dose the method failed its check. With La, Al and Y, mean shifts from the blank were 0.37 V off, where predicting no shift gives 0.29, though the three came out in the measured order. From the stack with no layer, which wasn't the check's zero, they were 0.20 V off. The measured values were interpolated or scaled from other doses, and the other elements and quantities are unchecked at this one. No measured shift was compared for U.", "limits": "There is no silicon channel, gate metal or fixed charge, and the layer was put at the interface by hand. The potentials have no explicit long-range electrostatics. PET-MAD's energies favour large dipoles more than r²SCAN's do, so it probably exaggerates differences between layers. The slab's free faces can set its gap. The melt's height is fixed by an assumed volume for each oxide, which the added thickness mostly repeats.", "note": "This is one small glass. Its step scatters from glass to glass by 0.6 to 1.2 V, depending on the layer, so only the mean of many is a prediction. A state's shares are as the DFT code divides it among the atoms, and another division would give other shares.", "zero_of_the_shifts": "The blank only adds HfO₂ to HfO₂, which should shift nothing, yet its vacuum step lies 0.41 ± 0.05 V from that of the stack with no layer, for an unknown cause. So the zero of these shifts is unsure by about that much, and those from the blank were mostly more negative than the measured ones. This layer's mean shift is negative from the blank and positive from the stack with no layer, so the calculation doesn't show which way it moves a threshold.", "threshold_shift_of_all_cells_V": {"mean": -0.301, "standard_error": 0.068, "cells": 117, "mean_from_the_stack_with_no_layer": 0.096}, "left_out_of_the_mean_because": "the gap was under 0.2 eV", "r2SCAN": {"vacuum_step_hafnia_less_silica_eV": -1.146, "slab_gap_eV": 0.06, "highest_filled_state_shares": {"Si": 0.0, "O": 0.1, "Hf": 0.0, "U": 0.9}, "lowest_empty_state_shares": {"Si": 0.0, "O": 0.1, "Hf": 0.0, "U": 0.9}, "threshold_shift_V": -0.359, "largest_force_left_eV_per_angstrom": 0.233, "dopants": {"U": {"effective_coordination_number": 4.27, "oxygen_bond_angstrom": 2.002, "share_of_its_oxygens_on_Si": 0.1, "share_of_its_oxygens_on_Hf": 0.36}}, "Si_O_Si_bridges": 44, "oxygens_on_one_Si": 8, "O_O_bonds": 1}, "structure_from_the_learned_potentials": {"cell_angstrom": [10.5, 10.5, 33.0], "elements": "Si O Si O O O O O O Si O O Si O O O Si O O O Si O O O Si O O O O O Si O Si Si Si Si Si Si O O O O O Si Si O O O Si O O Si O Si Si O O Si O Si O O O O Si O O O O O Si O O Hf O O O O O O O O Hf Hf O Hf O O Hf O O O O O O O O O Hf Hf Hf Hf Hf Hf Hf O Hf O O O O O Hf Hf Hf Hf O O O Hf O O O Hf O O O Hf O O O O O Hf Hf O O O O Hf O Hf O O O U O U O O O U U U O U O O O O O U U O O O O U O O O O O O O U O O O O O O O O U O O U O O O O", "tags": "001010011000010001111111000001010000111000110110110101100110010001101110211221221112112121212112221212111221111211212211222211222212122112121221111111111111111111111111111111111111111111111111", "positions_angstrom": [[4.132, 8.754, 6.197], [2.688, 8.373, 5.495], [7.756, 9.675, 13.061], [7.721, 10.191, 6.558], [8.27, 8.164, 12.687], [3.812, 10.216, 6.805], [1.936, 1.716, 6.316], [4.063, 3.037, 10.402], [1.2, 6.282, 16.406], [5.612, 3.394, 6.909], [0.353, 2.418, 8.405], [10.269, 0.332, 6.912], [8.254, 7.881, 8.733], [9.288, 3.195, 10.506], [8.756, 3.938, 8.168], [3.432, 5.638, 8.615], [9.342, 2.672, 8.999], [2.334, 1.381, 11.251], [1.595, 6.126, 13.119], [6.689, 3.377, 10.912], [2.963, 6.633, 13.799], [5.189, 5.4, 10.466], [9.005, 8.744, 15.887], [1.564, 6.164, 10.371], [0.407, 1.832, 6.867], [3.043, 1.366, 8.585], [9.001, 9.326, 8.715], [4.945, 4.82, 6.486], [0.233, 7.231, 5.817], [10.15, 5.105, 11.879], [9.237, 6.753, 6.255], [3.686, 7.626, 10.154], [8.638, 3.799, 6.541], [2.546, 6.866, 9.24], [3.883, 5.871, 7.06], [1.753, 7.31, 6.343], [1.222, 5.323, 11.759], [8.807, 4.208, 11.727], [4.702, 0.515, 10.523], [9.83, 2.774, 6.04], [2.514, 5.866, 6.165], [5.71, 3.415, 8.513], [1.956, 3.878, 11.888], [1.893, 2.364, 12.484], [7.04, 8.724, 6.339], [8.544, 3.131, 12.929], [7.123, 7.241, 17.462], [8.46, 1.379, 8.521], [5.365, 3.88, 10.016], [2.619, 8.072, 14.494], [4.424, 7.41, 7.085], [7.609, 7.078, 11.65], [5.634, 8.903, 5.535], [4.705, 6.801, 11.151], [9.415, 1.872, 13.488], [9.16, 6.843, 7.878], [8.917, 5.226, 5.828], [3.493, 1.544, 10.136], [8.247, 7.317, 10.195], [3.354, 1.25, 7.016], [6.888, 8.104, 7.861], [4.401, 10.266, 14.076], [7.098, 3.296, 6.244], [4.581, 2.198, 6.505], [8.854, 0.055, 7.671], [9.943, 3.67, 17.869], [9.494, 2.131, 15.093], [1.863, 7.658, 7.962], [6.069, 7.555, 11.496], [4.019, 6.576, 12.585], [5.982, 0.945, 11.426], [8.114, 7.74, 5.592], [9.067, 1.583, 27.45], [6.676, 8.565, 22.303], [7.956, 5.051, 23.596], [6.258, 1.581, 27.501], [9.068, 5.086, 27.448], [8.007, 8.496, 23.857], [1.328, 3.332, 25.689], [3.823, 8.582, 27.452], [7.372, 4.257, 16.553], [2.786, 5.392, 23.486], [1.49, 8.715, 21.961], [10.362, 10.33, 27.077], [5.3, 3.411, 18.509], [1.467, 1.454, 22.248], [3.818, 1.588, 27.446], [6.407, 5.793, 14.512], [7.695, 1.583, 25.978], [8.238, 7.164, 21.597], [3.859, 6.831, 25.492], [8.682, 9.027, 18.782], [9.073, 8.584, 27.451], [2.639, 8.591, 23.755], [7.908, 2.516, 18.826], [3.815, 5.086, 27.452], [6.257, 5.081, 27.502], [3.852, 3.339, 25.492], [6.925, 5.0, 21.756], [5.112, 6.832, 27.077], [6.608, 1.542, 22.211], [2.446, 5.084, 25.976], [9.426, 3.309, 23.468], [9.484, 6.845, 23.311], [4.022, 7.024, 23.387], [6.578, 3.333, 25.688], [10.364, 6.832, 27.073], [0.662, 6.82, 21.745], [2.849, 2.706, 21.178], [7.958, 1.609, 23.862], [1.173, 3.796, 15.8], [9.104, 3.331, 25.494], [4.257, 6.796, 19.784], [1.57, 5.058, 21.939], [7.694, 5.083, 25.977], [4.059, 10.426, 23.417], [9.107, 10.331, 25.493], [1.008, 5.083, 27.499], [5.237, 8.676, 23.742], [9.322, 10.332, 23.4], [1.007, 1.582, 27.505], [6.264, 8.584, 27.503], [6.581, 10.332, 25.685], [5.107, 3.333, 27.075], [7.872, 10.306, 21.987], [0.42, 3.289, 21.877], [6.583, 6.834, 25.691], [5.115, 10.331, 27.076], [1.331, 10.333, 25.689], [3.857, 10.329, 25.494], [9.678, 6.536, 18.554], [9.107, 6.834, 25.491], [8.237, 2.986, 21.798], [2.45, 8.584, 25.977], [2.444, 1.583, 25.978], [2.572, 1.369, 23.846], [3.364, 0.929, 16.348], [1.334, 6.834, 25.683], [5.395, 10.159, 21.809], [10.358, 3.331, 27.078], [10.292, 1.487, 19.892], [7.699, 8.583, 25.978], [1.014, 8.581, 27.5], [5.758, 6.511, 22.494], [1.056, 1.038, 17.557], [4.903, 10.203, 19.67], [5.276, 1.462, 23.574], [5.608, 5.61, 16.068], [7.748, 5.472, 11.897], [10.46, 1.577, 23.679], [6.156, 8.392, 20.162], [7.498, 9.416, 16.56], [9.456, 3.23, 19.963], [4.91, 1.377, 14.64], [2.806, 10.394, 21.715], [0.031, 10.161, 18.465], [9.011, 0.559, 17.306], [3.387, 7.641, 21.444], [4.798, 3.117, 15.42], [5.633, 1.799, 12.746], [3.589, 5.845, 15.098], [2.993, 8.071, 16.55], [4.142, 3.151, 19.836], [0.391, 1.945, 12.868], [6.093, 10.04, 17.653], [0.004, 8.554, 23.487], [6.84, 10.146, 11.788], [1.029, 5.342, 17.984], [2.574, 3.59, 18.007], [8.865, 0.37, 13.194], [6.912, 1.993, 10.515], [2.554, 6.673, 18.538], [4.817, 7.963, 16.151], [1.373, 8.881, 16.987], [5.692, 3.483, 21.609], [2.253, 2.431, 16.218], [4.76, 5.8, 17.699], [5.881, 1.362, 20.164], [3.93, 8.689, 18.762], [8.476, 4.948, 20.263], [6.884, 1.382, 15.908], [0.992, 9.13, 19.765], [6.935, 9.64, 14.465], [0.262, 10.364, 21.912], [7.944, 7.091, 19.3], [2.751, 2.157, 13.877], [6.158, 5.887, 19.951], [8.308, 2.544, 16.777], [3.621, 1.064, 19.109], [0.822, 4.71, 19.837], [0.033, 5.092, 23.491], [3.41, 5.138, 20.582]]}, "structure_after_r2SCAN": {"cell_angstrom": [10.5, 10.5, 33.0], "elements": "Si O Si O O O O O O Si O O Si O O O Si O O O Si O O O Si O O O O O Si O Si Si Si Si Si Si O O O O O Si Si O O O Si O O Si O Si Si O O Si O Si O O O O Si O O O O O Si O O Hf O O O O O O O O Hf Hf O Hf O O Hf O O O O O O O O O Hf Hf Hf Hf Hf Hf Hf O Hf O O O O O Hf Hf Hf Hf O O O Hf O O O Hf O O O Hf O O O O O Hf Hf O O O O Hf O Hf O O O U O U O O O U U U O U O O O O O U U O O O O U O O O O O O O U O O O O O O O O U O O U O O O O", "tags": "001010011000010001111111000001010000111000110110110101100110010001101110211221221112112121212112221212111221111211212211222211222212122112121221111111111111111111111111111111111111111111111111", "positions_angstrom": [[4.132, 8.754, 6.197], [2.688, 8.373, 5.495], [7.715, 9.618, 13.039], [7.721, 10.191, 6.558], [8.278, 8.143, 12.612], [3.812, 10.216, 6.805], [1.936, 1.716, 6.316], [4.061, 3.013, 10.402], [0.846, 6.601, 16.275], [5.612, 3.394, 6.909], [0.353, 2.418, 8.405], [10.269, 0.332, 6.912], [8.254, 7.881, 8.733], [9.206, 3.126, 10.52], [8.756, 3.938, 8.168], [3.432, 5.638, 8.615], [9.342, 2.672, 8.999], [2.283, 1.38, 11.2], [1.428, 6.152, 12.987], [6.655, 3.346, 10.961], [2.758, 6.733, 13.66], [5.172, 5.381, 10.474], [8.965, 8.923, 16.189], [1.478, 6.197, 10.286], [0.407, 1.832, 6.867], [3.043, 1.366, 8.585], [9.001, 9.326, 8.715], [4.945, 4.82, 6.486], [0.233, 7.231, 5.817], [10.006, 5.115, 11.752], [9.237, 6.753, 6.255], [3.677, 7.624, 10.149], [8.638, 3.799, 6.541], [2.546, 6.866, 9.24], [3.883, 5.871, 7.06], [1.753, 7.31, 6.343], [1.072, 5.35, 11.631], [8.684, 4.164, 11.709], [4.645, 0.464, 10.517], [9.83, 2.774, 6.04], [2.514, 5.866, 6.165], [5.71, 3.415, 8.513], [1.804, 3.903, 11.695], [1.758, 2.419, 12.331], [7.04, 8.724, 6.339], [8.493, 3.121, 12.974], [6.824, 7.266, 17.275], [8.46, 1.379, 8.521], [5.358, 3.862, 10.021], [2.404, 8.198, 14.285], [4.424, 7.41, 7.085], [7.56, 7.041, 11.637], [5.634, 8.903, 5.535], [4.67, 6.781, 11.148], [9.369, 1.823, 13.443], [9.16, 6.843, 7.878], [8.917, 5.226, 5.828], [3.479, 1.527, 10.125], [8.175, 7.259, 10.17], [3.354, 1.25, 7.016], [6.888, 8.104, 7.861], [4.357, 10.485, 14.485], [7.098, 3.296, 6.244], [4.581, 2.198, 6.505], [8.854, 0.055, 7.671], [9.64, 3.634, 17.585], [9.613, 2.013, 15.052], [1.863, 7.658, 7.962], [6.022, 7.536, 11.531], [3.896, 6.563, 12.538], [5.864, 0.921, 11.488], [8.114, 7.74, 5.592], [8.52, 1.5, 27.222], [6.155, 8.499, 22.094], [7.444, 4.988, 23.355], [5.711, 1.498, 27.273], [8.521, 5.002, 27.22], [7.48, 8.413, 23.639], [0.781, 3.249, 25.461], [3.276, 8.499, 27.224], [7.134, 4.407, 16.345], [2.288, 5.314, 23.259], [0.976, 8.62, 21.768], [9.815, 10.247, 26.849], [4.763, 3.393, 18.298], [0.916, 1.344, 21.971], [3.271, 1.505, 27.218], [6.193, 6.162, 14.417], [7.148, 1.5, 25.75], [7.753, 7.153, 21.402], [3.312, 6.748, 25.264], [8.204, 9.019, 18.753], [8.527, 8.501, 27.223], [2.123, 8.5, 23.534], [7.524, 2.712, 18.655], [3.268, 5.002, 27.224], [5.71, 4.998, 27.274], [3.306, 3.256, 25.264], [6.453, 4.888, 21.501], [4.565, 6.749, 26.849], [6.106, 1.478, 21.997], [1.9, 5.0, 25.748], [8.907, 3.235, 23.255], [8.976, 6.765, 23.121], [3.519, 6.943, 23.164], [6.031, 3.25, 25.46], [9.818, 6.749, 26.845], [0.119, 6.746, 21.549], [2.314, 2.63, 20.937], [7.426, 1.546, 23.632], [0.666, 4.15, 15.473], [8.557, 3.248, 25.266], [3.894, 6.743, 19.638], [1.055, 5.008, 21.738], [7.148, 5.0, 25.749], [3.518, 10.37, 23.187], [8.56, 10.248, 25.265], [0.462, 5.0, 27.271], [4.714, 8.602, 23.5], [8.8, 10.234, 23.184], [0.461, 1.498, 27.277], [5.717, 8.501, 27.275], [6.034, 10.248, 25.457], [4.56, 3.25, 26.847], [7.343, 10.224, 21.78], [-0.077, 3.244, 21.676], [6.036, 6.751, 25.463], [4.568, 10.248, 26.848], [0.784, 10.25, 25.461], [3.311, 10.246, 25.266], [9.376, 6.554, 18.323], [8.561, 6.751, 25.263], [7.751, 2.914, 21.56], [1.903, 8.5, 25.75], [1.897, 1.5, 25.75], [2.019, 1.277, 23.594], [2.878, 1.431, 16.201], [0.787, 6.751, 25.455], [4.874, 10.113, 21.551], [9.811, 3.248, 26.85], [10.016, 1.417, 19.759], [7.153, 8.5, 25.751], [0.468, 8.498, 27.272], [5.219, 6.421, 22.179], [0.567, 1.114, 17.311], [4.532, 10.155, 19.406], [4.754, 1.382, 23.342], [5.386, 5.796, 15.948], [7.64, 5.438, 11.918], [9.92, 1.493, 23.41], [5.65, 8.293, 19.975], [7.254, 9.454, 16.536], [9.106, 3.193, 19.794], [4.606, 1.73, 14.697], [2.267, 10.3, 21.487], [-0.338, 10.134, 18.26], [8.528, 0.675, 17.351], [2.852, 7.521, 21.24], [4.699, 3.526, 15.178], [5.375, 1.788, 12.747], [3.274, 6.002, 15.042], [2.676, 8.012, 16.372], [3.596, 3.08, 19.601], [0.279, 1.913, 12.694], [5.696, 10.121, 17.435], [-0.51, 8.466, 23.318], [6.721, 10.127, 11.86], [0.627, 5.433, 17.771], [2.027, 3.738, 17.658], [8.791, 0.333, 13.186], [6.845, 1.943, 10.597], [2.176, 6.655, 18.372], [4.552, 8.037, 16.021], [1.256, 9.16, 16.821], [5.209, 3.376, 21.344], [1.425, 2.572, 15.914], [4.421, 5.875, 17.534], [5.497, 1.276, 19.87], [3.523, 8.657, 18.595], [8.155, 4.966, 20.179], [6.694, 1.507, 15.663], [0.527, 9.029, 19.543], [6.953, 9.439, 14.457], [-0.282, 10.232, 21.701], [7.593, 7.044, 19.174], [2.533, 2.366, 13.778], [5.83, 5.806, 19.7], [8.031, 2.666, 16.582], [3.181, 1.002, 18.894], [0.413, 4.699, 19.649], [-0.465, 5.014, 23.294], [3.044, 5.05, 20.341]]}, "run_times": ["melt and quench of 2 cells with the learned potential PET-MAD, 64 runs (192 atoms): 3,184 to 7,906 s each on 4 vCPUs (AMD EPYC, Intel Xeon).", "r²SCAN relaxation, 128 runs (192 atoms): 1,016 to 10,690 s each on 16 vCPUs (AMD EPYC, Intel Xeon).", "HSE06 single point, 4 runs (192 atoms): 844 to 1,442 s each on 16 vCPUs (AMD EPYC)."]}